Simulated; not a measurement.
{"property": "capture of carriers at a defect's level", "host": "β-Ga₂O₃", "formula": "Ga2O3", "space_group": "C2/m", "defect": "Al on a site of Ga next to a vacancy of Ga", "symbol": "Al_Ga–v_Ga", "level": "(-2/-3)", "lies_on": "site 1 of Ga's 2 kinds (4 O at a mean 1.84 Å in the crystal) and site 1 of Ga's 2 kinds (4 O at a mean 1.84 Å in the crystal)", "method": "Every value is calculated by DFT, and not measured, in our plane-wave PAW DFT code. Each is under its method's name: the screened hybrid HSE06; DD-r²SCAN, which is r²SCAN with a share of 1/ε∞ = 0.265 of unscreened exact exchange; the middle-range hybrid HISS; or plain r²SCAN, whose gap is too narrow. The cell has 170 sites, on r²SCAN's lattice, with one mean-value k-point and smooth cutoffs centred on 510 eV (HSE06 and HISS) and 540 eV (DD-r²SCAN and r²SCAN). Each charge's start came from a search of many sites, shapes and spins in r²SCAN and HSE06, on an earlier build, or from further HSE06 relaxations that bettered it. HSE06 relaxed those starts. To find two states that a downhill path joins, one charge's structure is then given the other charge and relaxed. Each method relaxed both states at those spins, and followed each along the line through the minima, with closed shells kept unpolarised. Lower electronic states were searched for at both minima's structures, and not at the other points. The points take a looser SCF tolerance than the default, which moved a test's energy by under 0.2 meV. Where the carrier leaves its orbital on the defect, the difference of the two curves is extended as a straight line. Levels have Kumagai and Oba's correction (Phys. Rev. B 89, 195205), and count from that method's own band edges. The ions beyond the cell are added, as a second vibration that a point charge displaces, to the relaxation energies, Huang–Rhys factors, light, barriers and cross-sections. Cross-sections follow Alkauskas, Yan and Van de Walle (Phys. Rev. B 90, 075202), on each method's anharmonic curves. All take HSE06's electron–phonon coupling with the bands within 26 meV of the edge, uncorrected for the cell's charge, and a point charge's Sommerfeld factor at HSE06's harmonic mean mass. That analysis is by our own code. There is no spin–orbit coupling, dispersion term, vibrational entropy or narrowing of the gap by vibrations.", "lab_check": {"result": "This kind missed most of the marks that were set before it was compared with measurements. Only its levels passed. The figures are HSE06's, mostly for Si, Ge and GaN, and no gate oxide or silicon nitride was checked.", "levels": "Passed in HSE06 and DD-r²SCAN, and missed in the other two. 55 of 57 were found, and missed by 0.13 eV on average (10% of the gap), and by up to 0.67. DD-r²SCAN's missed by 0.13, HISS's by 0.18 and r²SCAN's by 0.28. Differences within a host missed by 0.14 eV, which is 90% of their mean size, though those over 0.2 eV had the right sign in 93% of pairs. The only three in oxides (Ga₂O₃ and ZnO) were all about 0.4 eV too shallow (34 to 71% of their depth). HSE06's gaps of GaN and AlN are 8% too narrow, and the other hybrids' 5 to 16% too wide. Oxides' gaps may be further off.", "relaxation_energies": "Missed. 20 were too large by 0.17 eV on average (53% of the measured mean), as an offset and not a factor, and the other hybrids' were larger still. In GaN about 0.07 eV of that comes from how the measured ones are defined. Changes within a host were good to 28%, and those over 0.1 eV had the right sign in 96% of pairs. Ten phonon energies were 37% too low, largely as they leave out the ions beyond the cell.", "light": "Missed. All 16 energies were too low, by 0.45 eV on average (17%; DD-r²SCAN's missed by 12% and HISS's by 11%) and by up to 1.3 in ZnO, though changes over 0.2 eV within a host all had the right sign. Ten widths in GaN were within 11% on average, but their order was unreliable.", "cross_sections": "Missed badly. 30 of 44 got a value. The 16 that release under three times their relaxation energy were off by a median factor of 10, and by up to 10⁵. The other 14 were off by a median factor of about 6,000, and by up to 10¹⁰ or more, nearly all too low, as were all 7 at attractive centres.", "barriers": "Missed. The cross-sections' own had a value for only 11, which missed by 0.02 eV on average, or as much as their size. Of the 16 classical barriers on the curves, 8 were under 0.1 eV, and the rest were 0.12 to 2.3 eV. So a high barrier or a small cross-section here doesn't show that the real capture is slow."}, "known_error": "A random sample, of 69 levels of 25 defects, was repeated in HSE06 in a cell about twice as large, at one k-point. In gaps over 2 eV the levels moved by 0.3% of the gap on average, the relaxation energies by 1.5% of their mean and the barriers by 5% of theirs. In narrower gaps those were 1.3%, 7% and 27%, the last mostly in a few cases. Cross-sections typically moved under twofold, but at worst by over 10⁵ (in Ge). By the later, fuller set of those repeats, about one in nine distances between the minima, and one in seven Huang–Rhys factors, moved by 10% or more. Searching 26 crossings in all coordinates changed their barriers by about 20% of their mean, and lowered 5 by over 0.1 eV. In a small cell, VASP's HSE06 repeated 172 sums of the two relaxation energies to 0.3% of their mean in the wider gaps, and to 0.5% in the narrower. In one more it ended in another electronic state, and was 55% higher. A barrier that rests on an extended curve is rough. Searching 61 defects again, with three times the random moves, found a lower state at 7 of their 183 stable charges (4%).", "definitions": "Q is the mass-weighted distance along the straight line from the higher charge's minimum (x = 0) to the lower's (x = 1). A charge's relaxation energy is its energy at the other's structure above its own minimum. Its phonon energy is from the cell's curvature along Q about that minimum, and its Huang–Rhys factor counts the phonons in its relaxation. A barrier on the curves is the least classical energy at which the two states meet, with the carrier at its band's edge. Tunnelling or a crossing off the line can make a real activation energy far lower, and a repulsive centre's field adds to it. Marcus's is (released − λ)²/4λ, for the mean relaxation energy λ, where the two are within twofold. A capture is inverted if it releases more than the final charge's relaxation energy. Light's energies are vertical ones, between the level and that band's edge. They're given where they lie in the gap and both charges keep the carrier on the defect, and don't show that it glows. A width is at half height, for a Gaussian. It takes one vibration along the line for all those in the cell, and so is narrower than they would give wherever soft and stiff ones both take part. A cross-section is for direct capture by many phonons alone, into one final structure, and is the coefficient over √(3kT/m), with the density-of-states mass. It leaves out capture through excited or hydrogen-like states, other vibrations, Auger capture and light, so a real one can be far larger. The carrier is taken to be in its band, though many oxides trap holes by themselves. A host's atom between the sites, with an empty site beside it, has sometimes just swung aside by about 1 Å, with its bonds whole. A small v is a vacancy.", "notes_with_values_in_HSE06_unless_they_name_another_method": ["In this host HSE06 traps a hole with no defect, about 0.24 eV from its band's edge. So a defect binds one only by as much as its level is deeper than that.", "Some of these results are doubtful; see the notes after them."], "band_gap_eV": {"HSE06": 4.21, "DD-r²SCAN": 5.54, "HISS": 5.39, "r²SCAN": 3.02}, "level_above_valence_band_eV": {"HSE06": 1.95, "DD-r²SCAN": 2.66, "HISS": 2.46, "r²SCAN": 1.25}, "distance_between_the_minima_u½Å": {"HSE06": 2.45, "DD-r²SCAN": 2.64, "HISS": 2.77, "r²SCAN": 1.99}, "longest_move_of_an_atom_Å": {"HSE06": 0.21, "DD-r²SCAN": 0.19, "HISS": 0.2, "r²SCAN": 0.15}, "part_of_each_relaxation_energy_from_ions_beyond_the_cell_eV": 0.3, "states": [{"charge": -2, "net_spin_μB": 1, "structure_in_HSE06": "One Al lies between the sites, with 6 O at 1.85 to 1.99 Å. A 4-fold site of Ga is empty, 1.81 Å from the Al. A 4-fold site of Ga is empty, 1.82 Å from the Al. The two empty sites are 3.62 Å apart.", "relaxation_energy_eV": {"HSE06": 0.96, "DD-r²SCAN": 1.22, "HISS": 1.34, "r²SCAN": 0.5}, "phonon_energy_meV": {"HSE06": 36, "DD-r²SCAN": 35, "HISS": 34, "r²SCAN": 29}, "Huang_Rhys_factor": {"HSE06": 22.0, "DD-r²SCAN": 30.0, "HISS": 34.0, "r²SCAN": 11.0}}, {"charge": -3, "net_spin_μB": 0, "structure_in_HSE06": "One Al lies between the sites, with 6 O at 1.86 to 1.95 Å. A 4-fold site of Ga is empty, 1.81 Å from the Al. A 4-fold site of Ga is empty, 1.81 Å from the Al. The two empty sites are 3.62 Å apart.", "relaxation_energy_eV": {"HSE06": 1.51, "DD-r²SCAN": 1.53, "HISS": 1.6, "r²SCAN": 1.09}, "phonon_energy_meV": {"HSE06": 40, "DD-r²SCAN": 40, "HISS": 40, "r²SCAN": 41}, "Huang_Rhys_factor": {"HSE06": 34.0, "DD-r²SCAN": 34.0, "HISS": 36.0, "r²SCAN": 23.0}}], "electron_capture": {"reaction": "Al_Ga–v_Ga(-2) + e⁻ → Al_Ga–v_Ga(-3)", "centre": "repulsive", "energy_released_eV": {"HSE06": 2.26, "DD-r²SCAN": 2.88, "HISS": 2.93, "r²SCAN": 1.78}, "barrier_on_the_curves_eV": {"HSE06": 0.07, "r²SCAN": 0.07}, "Marcus's_barrier_eV": {"HSE06": 0.21, "DD-r²SCAN": 0.41, "HISS": 0.36}, "emitted_light_eV": {"HSE06": 0.76, "DD-r²SCAN": 1.35, "HISS": 1.33, "r²SCAN": 0.69}, "its_width_at_0_K_eV": {"DD-r²SCAN": 0.63, "HISS": 0.63}, "absorbed_light_that_frees_the_carrier_eV": {"HSE06": 3.23, "DD-r²SCAN": 4.1, "HISS": 4.28, "r²SCAN": 2.28}, "doubts_on_the_cross_section": "The coupling along the line is very weak, as it is where symmetry forbids it, so other vibrations, or a band just past the edge, may carry the capture.", "direct_multiphonon_cross_section_at_300_K_cm²": {"HSE06": 2.1e-24, "DD-r²SCAN": "under 1e-24", "HISS": "under 1e-24", "r²SCAN": 2.7e-24}, "in_HSE06": {"coupling_eV_per_u½Å": 0.0002, "coupling_taken_at": "Al_Ga–v_Ga(-2)", "Sommerfeld_factor_at_300_K": 0.0013, "coefficient_at_300_K_cm³_per_s": 4.7e-17, "cross_section_cm²": {"150 K": "under 1e-24", "450 K": 8.3e-24}, "its_activation_energy_near_300_K_eV": 0.09}}, "hole_capture": {"reaction": "Al_Ga–v_Ga(-3) + h⁺ → Al_Ga–v_Ga(-2)", "centre": "attractive", "energy_released_eV": {"HSE06": 1.95, "DD-r²SCAN": 2.66, "HISS": 2.46, "r²SCAN": 1.25}, "barrier_rests_on_an_extended_curve_in": "HSE06, DD-r²SCAN and HISS", "barrier_on_the_curves_eV": {"HSE06": "0.1 to 0.2, by where the extension begins", "DD-r²SCAN": "0.4 to 0.8, by where the extension begins", "HISS": "0.2 to 0.5, by where the extension begins", "r²SCAN": "not found, as the level stops moving"}, "Marcus's_barrier_eV": {"HSE06": 0.1, "DD-r²SCAN": 0.3, "HISS": 0.16}, "emitted_light_eV": {"HSE06": 0.98, "DD-r²SCAN": 1.44, "HISS": 1.12, "r²SCAN": 0.74}, "absorbed_light_that_frees_the_carrier_eV": {"HSE06": 3.45, "DD-r²SCAN": 4.19, "HISS": 4.06, "r²SCAN": 2.33}, "no_cross_section": "The curves give none."}, "agreement_between_methods": {"the_level_lies": {"in the gap's lower half": "HSE06, DD-r²SCAN, HISS and r²SCAN"}, "the_electron's_capture_is": {"inverted": "HSE06, DD-r²SCAN, HISS and r²SCAN"}, "the_hole's_capture_is": {"inverted": "HSE06, DD-r²SCAN, HISS and r²SCAN"}, "range_of_λ_among_the_hybrids_as_percent_of_its_mean": 18}, "atoms_in_HSE06": {"orbital_that_takes_the_carrier": "By Löwdin's projections at x = 0.5 and one k-point, which can make like atoms differ, it has 43% on O6 (mostly p) and 41% on O5 (mostly p), and 1% on the half of the atoms that is furthest from the defect.", "bonds_and_near_distances_that_change_most_Å_from_-2_to_-3": ["O5–O6 2.30 → 2.69", "O8–O5 3.285 → 3.167", "Ga2–O6 2.010 → 1.896", "O5–Ga1 2.002 → 1.895", "O6–O7 3.282 → 3.180", "O5–O2 2.920 → 2.832", "O2–Al1 1.876 → 1.955", "O1–Al1 1.877 → 1.953", "Ga4–O6 1.861 → 1.803", "Ga3–O5 1.855 → 1.802"], "shortest_distances_between_a_vacancy's_neighbours_Å": ["O–O 2.74 → 2.83 (2.95 in the perfect crystal)", "O–O 2.74 → 2.82 (2.95 in the perfect crystal)", "O–O 2.82 → 2.82 (2.95 in the perfect crystal)", "O–O 2.82 → 2.83 (2.95 in the perfect crystal)", "O–O 2.92 → 2.83 (3.04 in the perfect crystal)", "O–O 2.92 → 2.83 (3.04 in the perfect crystal)"], "columns": "atom | place at x = 0, in Å from the defect's middle | move to x = 1, in Å | moments at x = 0 and 1, in μB | Bader charges likewise", "nearest_atoms": ["Al1 | 0.00 0.09 0.00 | 0.00 -0.14 0.00 | 0.01 0.00 | 2.59 2.58", "O1 | 0.30 1.38 -1.32 | -0.01 -0.01 0.01 | 0.00 0.00 | -1.43 -1.41", "O2 | -0.30 1.39 1.33 | 0.01 -0.01 -0.01 | 0.00 0.00 | -1.43 -1.41", "O3 | -1.73 -0.02 -0.66 | -0.02 -0.02 0.01 | 0.00 0.00 | -1.44 -1.45", "O4 | 1.73 -0.03 0.67 | 0.02 -0.03 -0.01 | 0.00 0.00 | -1.44 -1.45", "O5 | -0.28 -1.53 1.11 | -0.02 0.07 0.20 | 0.46 0.00 | -1.11 -1.41", "O6 | 0.28 -1.53 -1.12 | 0.01 0.06 -0.19 | 0.48 0.00 | -1.09 -1.41", "O7 | 2.82 -0.05 -2.58 | 0.01 0.01 -0.01 | 0.00 0.00 | -1.31 -1.31", "O8 | -2.83 -0.05 2.58 | -0.01 0.00 0.01 | 0.00 0.00 | -1.31 -1.31", "Ga1 | 1.61 -1.55 1.78 | -0.08 -0.01 0.01 | 0.00 0.00 | 2.02 2.02", "Ga2 | -1.62 -1.54 -1.78 | 0.08 -0.01 -0.01 | 0.00 0.00 | 2.02 2.02", "Ga3 | -1.44 -2.97 1.10 | 0.06 0.08 0.03 | 0.01 0.00 | 1.98 1.97", "Ga4 | 1.44 -2.98 -1.10 | -0.07 0.09 -0.03 | 0.01 0.00 | 1.98 1.97"]}, "curves_in_HSE06": {"columns": "x | Q in u½Å | the cell's energy in eV above its own minimum, of Al_Ga–v_Ga(-2) | of Al_Ga–v_Ga(-3). Brackets mark a point that the curve leaves out, as one charge's electrons are changing their state there or before it, and a dash one that wasn't obtained.", "points": ["-1.47 | -3.60 | 2.634 | (6.790)", "-1.12 | -2.74 | 1.428 | (5.464)", "-0.76 | -1.87 | 0.622 | 3.888", "-0.40 | -0.97 | 0.159 | 2.408", "0.00 | 0.00 | 0.000 | 1.209", "0.25 | 0.61 | 0.057 | 0.672", "0.50 | 1.23 | 0.215 | 0.295", "0.75 | 1.84 | 0.447 | 0.073", "1.00 | 2.45 | (0.665) | 0.000", "1.35 | 3.30 | (0.842) | 0.136", "1.73 | 4.23 | (1.312) | 0.595", "2.12 | 5.20 | (2.122) | 1.394", "2.54 | 6.22 | – | 2.592"]}, "host_crystal": {"primitive_cell_Å": ["0.0000 3.0398 0.0000", "-1.3888 0.0000 5.6410", "6.1283 -1.5199 0.0022"], "supercell_matrix": [[-2, -2, -1], [-4, 1, 0], [1, -1, -2]], "nearest_image_Å": 12.6, "means_over_directions_in_r²SCAN": {"optical_permittivity": 3.78, "static_permittivity": 11.0, "mean_longitudinal_optical_phonon_meV": 80}, "masses_of_one_band_and_valley_in_HSE06": {"electron": {"density_of_states": 0.27, "harmonic_mean": 0.27}, "hole": {"density_of_states": 3.7, "harmonic_mean": 3.6}}}, "notes_on_the_results": {"notes_with_values_in_HSE06_unless_they_name_another_method": ["This Al_Ga–v_Ga(-2) lies 0.18 eV above the lowest that was found at that charge, and so is metastable. The level between the two charges' lowest states is at 2.12 eV from the valence band's edge.", "In Al_Ga–v_Ga(-2), Al has left its site.", "In Al_Ga–v_Ga(-3), Al has left its site.", "In HSE06, DD-r²SCAN and HISS the carrier changes its orbital on the defect between the minima. The curves keep to one orbital, so barriers beyond that change are less sure.", "In DD-r²SCAN and HISS the range of the hole's barrier includes an extension from a point at which two orbitals seem to mix, which tends to be too high.", "In r²SCAN the level stops moving along the line before it reaches the valence band. An excited state, which an extended curve may follow, or other motions could still take it there, so this doesn't show that holes are captured slowly."]}, "run_times": ["HSE06 relaxation and search for lower electronic states in our DFT code, 4 runs (169 atoms): 21 to 55 s each on one H100.", "HSE06 in our DFT code: both charges' relaxations, the points of both curves, and the searches for lower electronic states (169 atoms): 267 s on one H100.", "HSE06 relaxation of the perfect supercell, and band edges in the primitive cell, in our DFT code (170 atoms): 19 s on one H200.", "HSE06 electron–phonon couplings with the band edges in our DFT code (169 atoms): 174 s on one H100.", "DD-r²SCAN in our DFT code: both charges' relaxations, the points of both curves, and the searches for lower electronic states (169 atoms): 382 s on one H100.", "DD-r²SCAN relaxation of the perfect supercell, and band edges in the primitive cell, in our DFT code (170 atoms): 17 s on one H200.", "HISS in our DFT code: both charges' relaxations, the points of both curves, and the searches for lower electronic states (169 atoms): 296 s on one H100.", "HISS relaxation of the perfect supercell, and band edges in the primitive cell, in our DFT code (170 atoms): 51 s on one H200.", "r²SCAN in our DFT code: both charges' relaxations, the points of both curves, and the searches for lower electronic states (169 atoms): 1,078 s on 32 vCPUs (AMD EPYC 9755).", "r²SCAN relaxation of the perfect supercell, and band edges in the primitive cell, in our DFT code (170 atoms): 20 s on 32 vCPUs (AMD EPYC)."]}